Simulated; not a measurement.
{"formula": "EuRhF6", "space_group": "Fm-3m", "property": "magnetic ground state among collinear orders", "method": {"name": "r²SCAN", "program": "dft", "known_error": "On compounds whose moments are Eu's in our tests, it told rightly whether a magnet has a net moment or is an antiferromagnet in 40 of 65, gave a net moment to 25 of the 51 antiferromagnets, and gave moments to all 6 that have no magnetic order. Its competing phases and elements may have used any of our builds. Put on one zero, their energies agreed within 0.13 meV per atom in nine of ten, but about one magnetic run in fifty ended in another state."}, "notes": ["The moments are spins alone, and a site's is that within a sphere whose radius is about 0.4 of its atom's shortest bond.", "r²SCAN puts Eu's filled 4f levels too high, which narrows the gap of a compound of divalent Eu or closes it, and its volume can be 5% too small. It also binds trivalent Eu too weakly, by about 0.6 eV for each Eu atom beyond its usual error, in our test against measurement.", "Beside the open 4f shell of trivalent Ce, Eu or Yb, the gap in r²SCAN usually opens at the 4f levels, and was 4 to 8 times too narrow in our tests on five oxides."], "caution": "Some of these results are doubtful; see the notes after them.", "values": {"magnetic_order": "ferromagnetic", "kind_of_order_is_decided_in_this_method": true, "net_moment_μB_per_formula_unit": 6.0, "magnetisation_T": 0.47, "site_moments_μB": {"Eu": 6.01, "Rh": -0.1}, "list_of_orders_from_another_structure_or_filling": [{"order": "parallel spins", "energy_meV_per_magnetic_atom": 0}, {"order": "spins opposed in 2/3 of the Eu–Eu pairs at 5.93 Å", "energy_meV_per_magnetic_atom": 2.8}, {"order": "spins opposed in all of the Eu–Eu pairs at 5.93 Å", "energy_meV_per_magnetic_atom": 8.2}, {"order": "spins opposed in 1/3 of the Eu–Eu pairs at 5.93 Å", "energy_meV_per_magnetic_atom": 8.8}]}, "structure": {"cell": {"a": 8.407}, "sites": [["Eu", "4a", 0, 0, 0], ["Rh", "4b", 0.5, 0.5, 0.5], ["F", "24e", 0.2669, 0, 0]], "relaxed_in": "r²SCAN", "starting_structure": "a calculated one from the Alexandria database"}, "ground_state": {"method": "r²SCAN", "program": "dft", "energy_above_hull_meV_per_atom": 77}, "notes_on_the_results": {"notes": ["By their coarse meshes of k-points, the list's energies can be several meV off.", "The runs in the list of orders had another structure, spin state or filling of the orbitals than the ground state, so their energies don't measure the coupling of its spins.", "Another structure of this formula, one built by analogy with a form of CaRhF₆, in space group R-3, lies 19 meV per atom below the crystal.", "Its Eu has a moment of about 6 μB, which marks it as trivalent, or nearly so. The real trivalent ion has no moment in its ground state, since its orbital moment, which is left out here, cancels its spin. r²SCAN also puts its one empty majority-spin 4f level at or just above the Fermi level, which closes any real gap or makes it far too narrow.", "This is the lowest state found from 11 collinear starts. The list's distances and energies, per Eu, are from rougher runs with fewer k-points, on one structure close to the final one. With the two compared states relaxed and with the full k-points, the best other state lies 2.8 meV per Eu higher.", "Parallel spins gain 212 meV per Eu on leaving the crystal's symmetry, under which the electrons share a degenerate level's orbitals equally. That comes from filling some of those orbitals rather than others, together with the distortion, and mostly from the filling if the atoms hardly move.", "Spin–orbit coupling, which the search of orders leaves out, splits an f shell's levels by itself, so the real crystal may gain nothing by distorting.", "A distortion to a lower symmetry strains the crystal by up to 0.5%, which is averaged out in the structure that is given."]}}